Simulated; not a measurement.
{"material": "R-3m YOF(01-12) on P-6m2 WN(0001)", "what": "A dielectric film's permittivity, and the inverse capacitance of its ideal interface, calculated in r²SCAN+rVV10", "check_against_measurements": "The interface capacitance from this method failed its check against measurements, so it is only an ideal, abrupt interface's and shouldn't be taken for a real device's. On six measured capacitors it did worse than guessing, being about 60 m²/F too low for two of amorphous Al₂O₃, for which sapphire stood in, and from 7 too low to 9 too high for the others. The permittivities were far better than guessing, but also missed the bars that were set beforehand: the static one through a few crystals with soft modes, and the electronic one narrowly.", "cell": {"method": "Both lattices are from r²SCAN+rVV10 in VASP, and the electrode is strained to fit the film. This is the pair's smallest fit, whose faces needn't be those that would grow. The learned potential PET-MAD, with D3's dispersion, relaxed 32 placings and chose the endings and how the two lie. r²SCAN+rVV10 in our DFT code then relaxed the stack to 0.01 eV/Å, within any symmetry that it nearly had, and with the electrode's last 3 Å held where that potential left it. The DFT runs have no spin. It wasn't searched for unstable modes, and nothing tests whether the two would react.", "film": {"bulk_lattice_lengths_A": [3.786, 3.786, 18.832], "atoms": 84, "thickness_between_outer_atoms_A": 21.0, "plane_at_the_interface_before_relaxing": "2 F and 2 O"}, "electrode": {"bulk_lattice_lengths_A": [2.845, 2.845, 2.888], "atoms": 56, "thickness_between_outer_atoms_A": 9.9, "plane_at_the_interface_before_relaxing": "7 W", "strain_in_the_plane": "+2.0% and +0.6%"}, "shortest_distance_across": "2.01 Å, from the electrode's W to the film's O"}, "definitions": "The permittivity is along the film's normal. For a film of thickness t, 1/C per area is t/(ε ε₀) plus this one interface's inverse capacitance, and a capacitor's other interface adds its own. t counts from where the film would begin if all its atoms had the density of its middle, and each Å by which that plane is moved into the film adds 11.29/ε m²/F. A negative value only means that the film acts thinner than t. The added oxide thickness is the same quantity in Å of SiO₂. The electrode's imperfect screening is included. A small part of that, the Fermi level's rise within its bands, was worked out from its levels outside the program. Here t counts from 1.17 Å above the electrode's highest atom. Our DFT code's own output counts t from the input's dielectric_boundary, midway between the two sides, and lacks that small part, so it prints another value.", "with_relaxed_ions": {"method": "r²SCAN+rVV10, on 4×4 k-points with 0.15 eV of Gaussian smearing. A charged sheet over the film draws in 3×10¹² electrons per cm², and the values come from a straight line through the potential's change in the film. The ions relax in its field, at 0 K, with the film free along its normal and in shear but clamped in its plane. Constant forces cancel those that the first relaxation left.", "program": "Our DFT code (PAW, 500 eV)", "known_error": "The permittivity was a median of 4% from measurements at room temperature, on 39 crystals, but four of the five measured above 30 came out 18 to 110% too high. The inverse capacitance failed its check, and in trials on about 40 stacks a thicker film, a tighter relaxation or an electrode's finer k-mesh moved it by up to 0.8 m²/F, but for one that then fell into another structure.", "errors_from_the_lines_bend_and_any_leak_alone": {"permittivity": 0.1, "inverse_capacitance_m2_per_F": 0.09}, "static_permittivity": 12.1, "inverse_interface_capacitance_m2_per_F": -1.1, "added_oxide_thickness_A": -0.4}, "with_frozen_ions": {"method": "r²SCAN+rVV10, on 4×4 k-points with 0.15 eV of Gaussian smearing. A charged sheet over the film draws in 3×10¹² electrons per cm², and the values come from a straight line through the potential's change in the film. The ions are frozen.", "program": "Our DFT code (PAW, 500 eV)", "known_error": "The permittivity was 5% too high on average, against 36 measured crystals. This inverse capacitance wasn't compared with measurements. A k-mesh twice as fine moved it by up to 0.3 m²/F on ten electrodes. VASP repeated it within 0.5 on five of the six stacks that had a value in both codes.", "errors_from_the_lines_bend_and_any_leak_alone": {"permittivity": 0.004, "inverse_capacitance_m2_per_F": 0.04}, "electronic_permittivity": 3.31, "inverse_interface_capacitance_m2_per_F": -1.1, "added_oxide_thickness_A": -0.4}, "bulk_crystal": {"method": "The dielectric response of the film's bulk crystal in r²SCAN+rVV10, along the film's normal, at 0 K and in a fixed cell", "program": "our DFT code", "known_error": "Against measurements, the electronic value was 5% too high on average (41 crystals). The static one was a median of 5% off (43), but up to 60% too high where a mode is soft, and over three times too high in rutile.", "pressure_at_this_lattice_GPa": 0.0, "static_permittivity": 12.1, "electronic_permittivity": 3.31}, "structure": {"about": "As relaxed above. The first 84 atoms are the film's.", "cell_in_the_plane_A": [[-7.572, 0.0], [-3.786, -6.647]], "symbols": "O F Y Y F O O F Y Y F O O F Y Y F O O F Y Y F O O F Y Y F O O F Y Y F O O F Y Y F O O F Y Y F O O F Y Y F O O F Y Y F O O F Y Y F O O F Y Y F O O F Y Y F O O F Y Y F O N W N W N W N W N W N W N W N W N W N W N W N W N W N W N W N W N W N W N W N W N W N W N W N W N W N W N W N W", "positions_A": "-5.74 -3.11 37.93; -7.63 -6.47 38.08; -5.74 -5.18 37.20; -7.63 -2.20 37.18; -5.74 -0.79 36.48; -3.85 -4.35 36.36; -7.63 -1.98 34.94; -5.74 -5.45 34.85; -7.63 -4.11 34.15; -5.74 -1.09 34.08; -3.85 -6.39 33.38; -5.74 -3.22 33.31; -5.74 -0.88 31.82; -7.63 -4.38 31.75; -5.74 -3.03 31.07; -3.85 0.00 30.97; -5.74 -5.30 30.28; -3.85 -2.14 30.22; -7.63 -6.45 28.72; -5.74 -3.30 28.66; -7.63 -1.95 27.97; -5.74 -5.57 27.87; -3.84 -4.21 27.19; -5.73 -1.07 27.13; -5.73 -5.37 25.63; -7.62 -2.21 25.58; -5.73 -0.87 24.88; -7.63 -4.49 24.78; -5.77 -3.16 24.08; -3.84 0.03 24.04; -7.65 -4.30 22.51; -5.68 -1.16 22.48; -7.63 -6.43 21.78; -5.76 -3.45 21.66; -3.87 -2.08 20.85; -5.68 -5.57 21.01; -5.94 -3.45 19.34; -0.24 -0.05 19.31; -5.69 -5.44 18.57; -7.60 -2.19 18.58; -5.66 -1.02 18.94; -3.73 -4.47 17.92; -1.95 -3.11 37.93; -3.85 -6.47 38.08; -9.53 -5.18 37.20; -3.85 -2.20 37.18; -1.95 -0.79 36.48; -7.63 -4.35 36.36; -3.85 -1.98 34.94; -9.53 -5.45 34.85; -3.85 -4.11 34.15; -1.95 -1.09 34.08; -7.63 -6.39 33.38; -1.95 -3.22 33.31; -1.95 -0.89 31.82; -3.85 -4.38 31.75; -1.95 -3.03 31.07; -7.63 0.00 30.97; -9.53 -5.30 30.28; -7.63 -2.14 30.22; -3.85 -6.45 28.72; -1.95 -3.30 28.67; -3.85 -1.95 27.98; -9.52 -5.57 27.87; -7.63 -4.22 27.18; -1.96 -1.07 27.12; -9.53 -5.38 25.63; -3.85 -2.22 25.55; -1.95 -0.87 24.88; -3.84 -4.48 24.78; -1.92 -3.14 24.11; -7.63 0.01 24.03; -3.83 -4.24 22.54; -2.00 -1.19 22.46; -3.84 -6.44 21.81; -9.51 -3.41 21.66; -7.59 -2.01 21.00; -9.58 -5.56 20.95; -9.36 -3.27 19.40; -7.54 -6.31 19.45; -9.48 -5.41 18.70; -3.96 -2.42 18.59; -2.38 -1.05 17.91; -7.68 -4.99 17.06; -1.77 -0.17 6.00; -2.84 -1.44 7.11; -1.76 -0.18 8.66; -2.84 -1.45 10.02; -1.75 -0.17 11.42; -2.86 -1.45 12.85; -1.79 -0.18 14.22; -2.77 -1.46 15.73; -5.01 -3.97 6.00; -6.09 -5.24 7.11; -5.00 -3.98 8.66; -6.08 -5.24 10.01; -5.02 -3.96 11.44; -6.10 -5.23 12.84; -4.94 -4.02 14.29; -6.14 -5.26 15.55; -10.42 -5.87 6.00; -7.71 -0.49 7.11; -10.41 -5.88 8.66; -7.71 -0.51 10.01; -10.44 -5.88 11.43; -7.70 -0.49 12.91; -10.42 -5.78 14.28; -7.68 -0.54 15.56; -2.31 -3.02 6.00; -3.38 -4.29 7.11; -2.30 -3.03 8.66; -3.38 -4.30 10.03; -2.30 -3.02 11.43; -3.35 -4.25 12.90; -2.38 -2.99 14.35; -3.55 -4.34 15.92; -7.72 -4.92 6.00; -8.79 -6.19 7.11; -7.70 -4.93 8.66; -8.79 -6.20 10.01; -7.72 -4.92 11.40; -8.80 -6.19 12.84; -7.77 -4.92 14.15; -8.80 -6.15 15.64; -7.18 -2.07 6.00; -8.25 -3.34 7.11; -7.16 -2.08 8.66; -8.24 -3.34 10.01; -7.17 -2.07 11.43; -8.30 -3.35 12.85; -7.24 -2.15 14.24; -8.27 -3.42 15.65; -4.47 -1.12 6.00; -5.54 -2.39 7.11; -4.46 -1.13 8.66; -5.55 -2.39 10.02; -4.49 -1.14 11.43; -5.53 -2.41 12.93; -4.42 -1.09 14.26; -5.52 -2.35 15.60"}, "run_times": ["structure search with the learned potential PET-MAD and D3 (140 atoms): 273 s on 16 vCPUs (AMD EPYC).", "r²SCAN+rVV10 relaxation of the stack in our DFT code (140 atoms): 1,041 s on 16 vCPUs (AMD EPYC).", "r²SCAN+rVV10 gating of the stack with frozen ions in our DFT code (140 atoms): 1,064 s on 16 vCPUs (Intel Xeon).", "r²SCAN+rVV10 gating of the stack with relaxed ions in our DFT code (140 atoms): 2,358 s on 32 vCPUs (AMD EPYC).", "r²SCAN+rVV10 dielectric response of the bulk crystal in our DFT code (6 atoms): 47 s on 16 vCPUs (AMD EPYC)."]}